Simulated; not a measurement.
{"formula": "La2CoSi2", "space_group": "C2/m", "property": "relaxed structure and formation energy", "method": {"name": "r²SCAN", "program": "dft", "known_error": "On magnetic metals in our tests, it missed measured formation enthalpies by 0.08 eV per atom and volumes by 2% on average. Its competing phases and elements may have used any of our builds. Put on one zero, their energies agreed within 0.13 meV per atom in nine of ten, but about one magnetic run in fifty ended in another state."}, "notes": ["The hull is built from a list of measured and predicted phases of these elements, in the same method. Most of those were relaxed by a learned potential and then loosely by DFT, which in a few left the potential's cell as it was.", "In our tests the cohesive energies of 22 transition metals missed by 0.4 eV per atom on average, and a compound carries its elements' errors in proportion.", "The states at the Fermi level are averaged over about 0.1 eV.", "A label such as La1 counts that element's sites, in the structure's order.", "The formation energy is relative to double hcp La, ferromagnetic fcc Co (lower in r²SCAN than its usual form) and diamond Si.", "Our list of phases has no other structure of this formula, so none was compared.", "r²SCAN puts the magnetic metals Cr, Fe and Co too low in energy beside many of their compounds, so one that has been made can seem unstable, most of all where that element is among its competing phases. In our tests, the formation energies of CoSb, Co₂P, Zr₂Co, HfCo₂, FeGe, FeSi and Cr₃Si lay about 0.1 to 0.2 eV per atom above measured ones, but those of Pt's alloys with Cr or Fe (CrPt₃, FePt, FePt₃ and Fe₃Pt) lay about as far below.", "A non-collinear magnetic order, of which none was calculated, may be lower.", "r²SCAN can give a metal moments that are too large, or that the real one lacks, and can choose the wrong order."], "caution": "Some of these results are doubtful; see the notes after them.", "structure": {"cell": {"a": 11.695, "b": 4.224, "c": 10.36, "beta": 119.89}, "sites": [["La", "4i", 0.0043, 0, 0.339], ["La", "4i", 0.1884, 0, 0.0959], ["Co", "4i", 0.2846, 0, 0.6262], ["Si", "4i", 0.316, 0, 0.4239], ["Si", "4i", 0.5119, 0, 0.1296]], "relaxed_in": "r²SCAN", "before_relaxation": {"source": "a guess, made by putting other elements into a known structure and scaling its cell", "space_group": "C2/m", "cell": {"a": 10.886, "b": 4.307, "c": 10.411, "beta": 118.95}, "sites": [["La", "4i", 0.0014, 0, 0.3291], ["La", "4i", 0.1867, 0, 0.1072], ["Co", "4i", 0.2732, 0, 0.6243], ["Si", "4i", 0.3486, 0, 0.4338], ["Si", "4i", 0.4934, 0, 0.125]]}}, "values": {"formation_energy_eV_per_atom": -0.628, "energy_above_hull_meV_per_atom": 81, "cohesive_energy_eV_per_atom": 5.01, "band_gap_eV": 0.0, "states_at_fermi_level_per_eV_per_atom": 0.51, "unenhanced_sommerfeld_coefficient_mJ_per_K2_per_mol_of_atoms": 1.2, "density_g_per_cm3": 5.88, "volume_Å3_per_atom": 22.19, "magnetic_order": "antiferromagnetic", "kind_of_order_is_decided_in_this_method": true, "net_moment_μB_per_formula_unit": 0.0, "dimensions_of_bonding": 3, "is_polar": false, "nearest_neighbours_Å": {"Co–Si": 2.3, "La–Si": 2.95}, "neighbours": {"La1": "7 Si at 3.06 to 3.47 Å, 4 Co (2 at 3.13, 1 at 3.14 and 1 at 3.57 Å) and 4 La (1 at 3.39, 2 at 3.90 and 1 at 3.91 Å)", "La2": "6 Si (5 at 2.95 to 3.15 and 1 at 3.62 Å), 2 Co at 3.46 Å and 6 La at 3.65 to 3.91 Å", "Co": "4 Si (1 at 2.30, 2 at 2.35 and 1 at 2.46 Å), 6 La at 3.13 to 3.57 Å and 2 Co at 3.14 Å", "Si1": "3 Co (1 at 2.30 and 2 at 2.35 Å), 6 La at 2.95 to 3.47 Å and 2 Si at 3.43 Å", "Si2": "1 Co at 2.46 Å, 1 Si at 2.56 Å (Co–Si–Si 129°) and 7 La (6 at 3.06 to 3.15 and 1 at 3.62 Å)"}, "lowest_mixture_of_other_formulas": [{"formula": "LaCoSi", "space_group": "P4/nmm", "share_of_atoms": 0.6, "formation_energy_eV_per_atom": -0.642, "structure_is_from": "the Materials Project"}, {"formula": "LaSi", "space_group": "Cmcm", "share_of_atoms": 0.4, "formation_energy_eV_per_atom": -0.809, "structure_is_from": "the Materials Project"}], "energy_above_that_mixture_meV_per_atom": 81}, "notes_on_the_results": {"notes": ["DFT reaches this structure both by itself and after a learned potential has taken the relaxation's first steps. No distortion of lower symmetry was looked for, except any that an order of spins or orbitals brings, so the crystal may be unstable against one.", "The relaxed crystal is itself among the listed phases, one built by analogy.", "In its magnetic order, a distortion strains the crystal by up to 0.2% and shifts atoms by up to 0.03 Å, which is averaged out in the structure that is given."]}, "run_times": {"relaxation_and_ground_state": ["The learned potential PET-OMat, first guess at the structure, which DFT may not use (10 atoms): 11 s on 4 vCPUs (AMD EPYC).", "r²SCAN single point, 3 runs (10 atoms): from 19 s to 22 s (both of those: 48 k-points, spin-polarised) on 4 vCPUs (AMD EPYC), summing to 60 s.", "r²SCAN single point, 25 runs (spin-polarised): from 8 s (10 atoms, 240 k-points, light settings) to 1.9 min (20 atoms, 288 k-points) on 16 vCPUs (AMD EPYC), summing to 13 min.", "r²SCAN relaxation, 5 runs (spin-polarised): from 15 s (10 atoms, 80 k-points, 2 steps) to 2.0 min (20 atoms, 96 k-points, 6 steps) on 16 vCPUs (AMD EPYC), summing to 4.4 min.", "r²SCAN single point with band energies (20 atoms, 288 k-points, bands at 298 k-points, spin-polarised): 2.9 min on 16 vCPUs (AMD EPYC).", "Together these used 5.5 vCPU-hours."]}}